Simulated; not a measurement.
{"formula": "Zn2SiO5", "space_group": "Imm2", "property": "second-order optical susceptibility", "method": {"name": "r²SCAN perturbation theory to third order, for the electrons at low frequency with the ions held", "program": "The DFT code for the response for the crystal's structure, with our own scripts for the figures over directions", "known_error": "In our tests on 17 crystals with gaps over 1.5 eV in r²SCAN, a main entry was typically 15% from the one measured with infrared light and at worst 3 times it, in NaNO₂, and small entries were far rougher."}, "notes": ["The response has local fields but no excitons, and keeps r²SCAN's own gap, which is about 3.0 eV on its k-mesh, though a mesh can miss the band edges.", "d is half of χ⁽²⁾, in Voigt's notation with x, y and z along a, b and c. Symmetry, and Kleinman's at low frequency, gives the entries that aren't listed, and all change sign in the inverted crystal.", "A powder's d is Kurtz and Perry's root mean square over orientations, which ignores phase matching. The largest d is a size, without its sign.", "Miller's ratio is the powder's d over the cube of the mean linear susceptibility.", "r²SCAN can make the gap of an oxide of Zn far too narrow and the electrons' response too large, as in our tests it made ZnO's d₃₃ three times what Zu et al. (arXiv:2304.14532) measured.", "The remaining notes are on the crystal's structure and ground state.", "The gap in r²SCAN is typically 20 to 30% too narrow, by our tests."], "structure": {"cell": {"a": 7.686, "b": 11.125, "c": 5.078}, "sites": [["Zn", "8e", 0.2222, 0.1541, 0], ["Si", "4d", 0, 0.1376, 0.488], ["O", "2a", 0, 0, 0.3782], ["O", "2b", 0, 0.5, 0.629], ["O", "4c", 0.3471, 0, 0.9613], ["O", "4d", 0, 0.1431, 0.8072], ["O", "8e", 0.1733, 0.1996, 0.3665]], "relaxed_in": "r²SCAN", "starting_structure": "a calculated one from the Alexandria database"}, "values": {"powder_d_pm_per_V": 0.39, "largest_d_with_pump_and_harmonic_polarised_alike_pm_per_V": 0.65, "light_polarised_for_that_d": "at θ = 52° from z and φ = 0° from x", "d_pm_per_V": {"d31": -0.53, "d32": 0.34, "d33": -0.17}, "refractive_indices_for_light_polarised": {"along a": 1.708, "along b": 1.637, "along c": 1.631}, "miller_ratio_pm_per_V": 0.073}, "ground_state": {"method": "r²SCAN", "program": "dft", "energy_above_hull_meV_per_atom": 115, "magnetic_order": "none"}, "notes_on_the_results": {"notes": ["The structure was relaxed with older ones, and in this build has forces of up to 0.08 eV/Å."]}, "run_times": {"this_property": ["r²SCAN DFPT Raman tensors and χ⁽²⁾ with their ground state (16 atoms, 45 k-points, further k-points of its own for the field's response): 2.8 min on 16 vCPUs (Intel Xeon)."]}}